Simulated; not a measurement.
{"formula": "Cs2Zn2Si8O19", "space_group": "C2", "property": "electric field gradients and quadrupole couplings", "method": {"name": "r²SCAN", "program": "dft", "known_error": "In our tests on 74 crystals, 83 quadrupole couplings of various elements lay typically 10% from the measured ones, and within 25% four times in five, though small ones can be far off."}, "notes": ["The gradients are for atoms at rest. Vzz is the tensor's principal value of largest size. A coupling is the size of eQVzz/h, for the isotope's tabulated quadrupole moment Q (Stone, IAEA, INDC(NDS)-0833, 2021). A site's number counts its element's sites in the structure's order.", "The remaining notes are on the crystal's structure and ground state.", "The gap in r²SCAN is typically 20 to 30% too narrow, by our tests."], "values": {"sites": {"Cs": {"Vzz_1e21_V_per_m2": 4.84, "asymmetry": 0.31, "isotope": "133Cs", "quadrupole_coupling_size_MHz": 0.401, "highest_NQR_line_MHz": 0.085}, "Zn": {"Vzz_1e21_V_per_m2": -5.13, "asymmetry": 0.73, "Vzz_axis": "at 24° to its shortest bond (to O)", "isotope": "67Zn", "quadrupole_coupling_size_MHz": 15.1, "highest_NQR_line_MHz": 4.19}, "Si1": {"Vzz_1e21_V_per_m2": -1.07, "asymmetry": 0.31}, "Si2": {"Vzz_1e21_V_per_m2": -2.9, "asymmetry": 0.62}, "Si3": {"Vzz_1e21_V_per_m2": -1.53, "asymmetry": 0.31}, "Si4": {"Vzz_1e21_V_per_m2": -3.18, "asymmetry": 0.22}, "O1": {"Vzz_1e21_V_per_m2": 9.75, "asymmetry": 0.01, "isotope": "17O", "quadrupole_coupling_size_MHz": 6.03, "highest_NQR_line_MHz": 1.81}, "O2": {"Vzz_1e21_V_per_m2": 9.43, "asymmetry": 0.08, "isotope": "17O", "quadrupole_coupling_size_MHz": 5.84, "highest_NQR_line_MHz": 1.75}, "O3": {"Vzz_1e21_V_per_m2": 9.84, "asymmetry": 0.06, "isotope": "17O", "quadrupole_coupling_size_MHz": 6.09, "highest_NQR_line_MHz": 1.83}, "O4": {"Vzz_1e21_V_per_m2": 9.95, "asymmetry": 0.03, "isotope": "17O", "quadrupole_coupling_size_MHz": 6.16, "highest_NQR_line_MHz": 1.85}, "O5": {"Vzz_1e21_V_per_m2": 6.34, "asymmetry": 0.39, "isotope": "17O", "quadrupole_coupling_size_MHz": 3.93, "highest_NQR_line_MHz": 1.15}, "O6": {"Vzz_1e21_V_per_m2": 8.99, "asymmetry": 0.1, "isotope": "17O", "quadrupole_coupling_size_MHz": 5.56, "highest_NQR_line_MHz": 1.67}, "O7": {"Vzz_1e21_V_per_m2": 8.67, "asymmetry": 0.21, "isotope": "17O", "quadrupole_coupling_size_MHz": 5.36, "highest_NQR_line_MHz": 1.59}, "O8": {"Vzz_1e21_V_per_m2": -6.53, "asymmetry": 0.47, "isotope": "17O", "quadrupole_coupling_size_MHz": 4.04, "highest_NQR_line_MHz": 1.17}, "O9": {"Vzz_1e21_V_per_m2": 9.58, "asymmetry": 0.03, "isotope": "17O", "quadrupole_coupling_size_MHz": 5.93, "highest_NQR_line_MHz": 1.78}, "O10": {"Vzz_1e21_V_per_m2": 7.13, "asymmetry": 0.3, "isotope": "17O", "quadrupole_coupling_size_MHz": 4.42, "highest_NQR_line_MHz": 1.3}}}, "structure": {"cell": {"a": 13.953, "b": 5.199, "c": 12.591, "beta": 107.25}, "sites": [["Cs", "4c", 0.1345, 0, 0.1523], ["Zn", "4c", 0.2015, 0.0065, 0.9093], ["Si", "4c", 0.0036, 0.663, 0.3324], ["Si", "4c", 0.0742, 0.5078, 0.9225], ["Si", "4c", 0.1298, 0.169, 0.4306], ["Si", "4c", 0.1949, 0.9044, 0.6521], ["O", "2a", 0, 0.5737, 0], ["O", "4c", 0.0164, 0.6347, 0.8005], ["O", "4c", 0.0503, 0.3997, 0.3929], ["O", "4c", 0.0814, 0.9008, 0.3723], ["O", "4c", 0.0882, 0.2054, 0.9158], ["O", "4c", 0.0978, 0.7194, 0.637], ["O", "4c", 0.1623, 0.1407, 0.5638], ["O", "4c", 0.1809, 0.6599, 0.9705], ["O", "4c", 0.2255, 0.2264, 0.3875], ["O", "4c", 0.2411, 0.9991, 0.7767]], "relaxed_in": "r²SCAN", "starting_structure": "a guess, made by putting other elements into another crystal's structure, and relaxing or resizing it with learned potentials"}, "ground_state": {"method": "r²SCAN", "program": "dft", "energy_above_hull_meV_per_atom": 9, "magnetic_order": "none"}, "run_times": {"this_property": ["r²SCAN single point with electric field gradients (31 atoms, 96 k-points): 17 s on 16 vCPUs (Intel Xeon)."]}}